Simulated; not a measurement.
{"formula": "MgTe", "space_group": "F-43m", "property": "phonon-limited carrier mobility", "of": {"carriers": "holes"}, "method": {"name": "Iterated Boltzmann equation with all phonons and electron–phonon matrix elements in PBEsol at the structure given, dipoles and quadrupoles included, on bands that our own script fitted to HSE06's, with spin–orbit coupling in the bands but not in the permittivities", "program": "ABINIT 10.8.3, and our DFT code for HSE06's bands", "known_error": "It leaves out defects, dopants and two-phonon scattering, and in our tests on ten mobilities it gave 0.7 to 3.2 times the measured value, and typically 1.7 times."}, "notes": ["The remaining notes are on the crystal's structure and ground state.", "The gap in r²SCAN+rVV10 is typically 20 to 30% too narrow, by our tests.", "With spin–orbit coupling a gap in r²SCAN+rVV10 is usually too narrow, so it needn't be nearer the real one than the gap without."], "values": {"drift_mobility_300K_cm2_per_V_s": 36, "weighted_mobility_300K_cm2_per_V_s": 64, "diffusion_coefficient_300K_cm2_per_s": 0.93, "momentum_relaxation_time_300K_fs": 19, "acoustic_branches_share_of_resistance_to_nearest_5_percent": 15, "conductivity_mass_300K_in_electron_masses": 0.93, "density_of_states_mass_of_all_valleys_300K_in_electron_masses": 1.5, "effective_density_of_states_300K_1e19_per_cm3": 4.4, "modelled_seebeck_coefficient_at_1e18_per_cm3_300K_microvolt_per_K": 490, "modelled_highest_power_factor_300K_microwatt_per_cm_K2": 6.9, "electronic_permittivity": 4.9, "static_permittivity": 7.3, "highest_phonon_energy_meV": 36}, "structure": {"cell": {"a": 6.441}, "sites": [["Mg", "4a", 0, 0, 0], ["Te", "4c", 0.25, 0.25, 0.25]], "relaxed_in": "r²SCAN+rVV10", "starting_structure": "a calculated one from the Open Quantum Materials Database"}, "ground_state": {"method": "r²SCAN+rVV10", "program": "our DFT code", "energy_above_hull_meV_per_atom": 0, "magnetic_order": "none"}, "notes_on_the_results": {"notes": ["The holes lie in one valley at Γ. The band nearest the gap holds 93% of the holes, and the next bands hold the rest.", "The permittivities are PBEsol's, with its gap widened by 0.97 eV, as much as HSE06 widens it between PBEsol's edges. 1/ε∞ − 1/ε₀, together with the polar phonons' energy, sets how strongly those of long wavelength scatter. At shorter wavelengths the scattering keeps more of PBEsol's own screening.", "The Seebeck coefficient and the power factor are from a model with these carriers alone, in which the conductivity is a power of the energy, fitted to the Boltzmann equation's solution. The power factor is the highest within the doping that the model covers, at about 5 × 10¹⁹ per cm³. The model leaves out scattering by dopants, screening by their carriers, and phonon drag. In our tests on 19 samples of seven crystals, within the doping that it covers, it gave 0.3 to 1.4 times the measured Seebeck coefficients, and typically 0.8 times. It gave 1.2 to 6 times four measured power factors. Whether a crystal with so wide a gap can be doped that far isn't calculated. With a third as many wavevectors the power factor is 15% higher. On that mesh the mobility changes the other way, so the difference comes from the model's fitted exponent or the density-of-states mass.", "With PBEsol's own bands (conductivity mass 1 mₑ) and electronic permittivity (5.7), the mobility would be about the same. With a third as many wavevectors for the carriers, the mobility is 8% lower, so a finer mesh would probably raise it further."]}, "run_times": {"this_property": ["ABINIT, PBEsol search for band valleys with its ground state (2 atoms, bands with spin–orbit coupling): 85 s on 32 vCPUs (Intel Xeon).", "ABINIT, PBEsol DFPT electron–phonon coupling with its ground state and iterative Boltzmann mobilities (2 atoms, 4×4×4 q-mesh, k-meshes up to 42×42×42 near the band edge, bands with spin–orbit coupling): 9.9 min on 32 vCPUs (AMD EPYC)."]}}